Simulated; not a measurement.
{"formula": "LaPdGa6", "space_group": "P4/mmm", "property": "core-level binding energy in X-ray photoemission", "of": {"line": "La 3d5/2"}, "method": {"name": "HSE06 without the valence electrons' spin–orbit coupling, with a core electron lifted to the Fermi level on one atom in a supercell of 32 atoms, and the valence electrons relaxed (ΔSCF)", "program": "dft", "known_error": "In our tests without moments, this calculation in HSE06 put 15 measured lines of elements past Ti too low by 0.4 to 2.8 eV, so only differences between one element's crystals should be set against measurements."}, "notes": ["A real line of La is often split, since a hole can change the filling of the f shell or couple to it, and this gives only one energy for it.", "The energies are the calculation's own, with no measured line to set their scale. In the supercell, the DFT code's search for a lower state of the electrons was off. Satellites, vibrations and surfaces are left out."], "structure": {"cell": {"a": 4.386, "c": 7.888}, "sites": [["La", "1a", 0, 0, 0], ["Pd", "1b", 0, 0, 0.5], ["Ga", "2h", 0.5, 0.5, 0.1536], ["Ga", "4i", 0, 0.5, 0.3298]], "relaxed_in": "r²SCAN", "starting_structure": "a calculated one from the Materials Project"}, "values": {"binding_energy_from_the_fermi_level_eV": 826.81, "counted_from": "the Fermi level"}, "ground_state": {"method": "r²SCAN", "program": "dft", "energy_above_hull_meV_per_atom": 0, "magnetic_order": "none"}, "run_times": {"this_property": ["HSE06 single point (8 atoms, 144 k-points): 19 s on 16 vCPUs (AMD EPYC).", "HSE06 ΔSCF core-level binding energy from a ground state and a spin-polarised core-hole run (32 atoms, 36 k-points): 20 min on 32 vCPUs (Intel Xeon).", "r²SCAN single point (8 atoms, 144 k-points): 8 s on 4 vCPUs (AMD EPYC).", "r²SCAN ΔSCF core-level binding energy from a ground state and a spin-polarised core-hole run, with its SCF unconverged (32 atoms, 36 k-points): 4.1 min on 16 vCPUs (AMD EPYC).", "Together these used 12 vCPU-hours."]}}